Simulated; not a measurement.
{"material": "amorphous Si₆₂Mg₃₈ oxide", "family": "silicate glasses and oxynitrides", "design": {"base": "Si", "second": "Mg", "second_percent": 38, "third": null, "third_percent": 0, "fourth": null, "fourth_percent": 0, "nitrogen": 0}, "nominal_atomic_percent": {"Mg": 14.5, "O": 61.83, "Si": 23.66}, "method": "One cell of this glass, which learned potentials quenched from the melt and DFT then relaxed. One cell's values scatter about the glass's. Springs kept the hot anions from pairing. So fast a quench leaves more disorder than a real glass has, and the composition may really crystallise or unmix. VASP then calculated the cells in r²SCAN+rVV10 at one k-point, without spin. A cell counts as relaxed if no force is over 0.15 eV/Å. A learned potential proposes how the ions follow a strain or a field, and directions in which it slides are pinned. That can leave one cell's modulus a fifth too high. The moduli are Voigt's averages, an upper bound. Neighbours are counted within 1.32 times the cation's usual distance to its three nearest anions, and their means are over the cations. The mean bond length averages each kind of bond's median. The formation energy is from the elements' crystals and molecules, whose runs had their own cutoff and k-meshes, with no correction. The electrons' responses are plain r²SCAN's. The spectrum is of independent electrons on a finer mesh, with the empty bands raised by HSE06's shift. Tauc's line is fitted where α is 30,000 to 200,000 per cm, and no gap is given where it ends well below the cells' lowest transitions. The index is at 633 nm, from ε∞ in a finite field, with that spectrum's dispersion.", "check_against_measurements": {"summary": "Against measurements on dense films and bulk glasses of oxides and oxynitrides, this method's mean error, and its root-mean-square error in a change, were: density 1% low and 5% (45 cases); Young's modulus 18% low and 21% (29 cases); index 1% high and 3% (34 cases); dielectric constant κ 3% low and 37% (76 cases); Tauc gap 13% low and 23% (31 cases, and 1 with no value). Over amorphous materials of all sorts, they were 1% high and 2% for 50 bond lengths, and 1% high and 13% for 53 coordination numbers. No formation energy or thermal conductivity was compared.", "properties": {"density": {"bar": "met", "least_change_taken_as_resolved": "12%"}, "Young's modulus": {"bar": "missed, with an error in a change of 21% (23% among films), against a bar of 11% and 64% for predicting no change", "least_change_taken_as_resolved": "26%"}, "refractive index": {"bar": "missed, with an error in a change of 4.1% among films, against a bar of 3.5% and 19% for predicting no change", "least_change_taken_as_resolved": "7%"}, "dielectric constant κ": {"bar": "missed, with an error in a change of 37% (45% among films), against a bar of 15% and 90% for predicting no change", "least_change_taken_as_resolved": "45%"}, "Tauc gap": {"bar": "missed, with an error in a change of 23%, against a bar of 9% and 39% for predicting no change", "least_change_taken_as_resolved": "26%"}, "mean bond length": {"bar": "missed, with an error in a change of 2.7% among films, against a bar of 2% and 22% for predicting no change", "least_change_taken_as_resolved": "4%"}, "mean coordination number": {"bar": "missed, with an error in a change of 13% (15% among films), against a bar of 10% and 69% for predicting no change", "least_change_taken_as_resolved": "17%"}}}, "atoms_in_the_cell": {"Mg": 15, "O": 63, "Si": 24}, "density_g_per_cm3": 2.628, "youngs_modulus_gpa": 85.302, "mean_coordination": 4.333, "mean_bond_length_angstrom": 1.795, "formation_energy_ev_per_atom": -2.976, "bulk_modulus_gpa": 59.602, "shear_modulus_gpa": 33.81, "failures": [], "structure_from_the_learned_potential": {"cubic_cell_side_angstrom": 10.917, "positions_angstrom": {"Mg": [[10.91, 9.463, 10.845], [9.634, 1.319, 7.131], [8.913, 2.437, 3.832], [8.0, 3.767, 1.158], [8.178, 5.758, 3.351], [2.437, 8.961, 3.749], [1.886, 6.549, 7.055], [10.889, 4.806, 8.127], [5.636, 4.981, 5.644], [1.178, 0.636, 4.653], [6.0, 8.144, 4.35], [9.876, 6.801, 6.134], [10.323, 8.29, 8.538], [3.939, 5.461, 9.684], [6.794, 5.194, 8.928]], "O": [[9.125, 5.141, 6.937], [10.169, 0.949, 3.649], [0.629, 0.28, 6.529], [0.644, 7.616, 10.809], [8.05, 4.019, 9.993], [8.216, 0.016, 6.845], [2.38, 2.528, 5.167], [4.984, 8.617, 7.649], [4.629, 10.741, 0.799], [2.465, 7.426, 5.391], [9.42, 8.547, 6.842], [5.831, 1.401, 8.217], [6.33, 1.51, 10.719], [0.713, 9.804, 3.61], [7.462, 4.695, 4.916], [7.037, 8.061, 0.387], [3.238, 6.828, 8.418], [9.488, 9.27, 2.31], [0.331, 10.023, 8.911], [4.328, 0.755, 5.649], [10.774, 0.233, 1.247], [5.106, 3.956, 9.019], [5.012, 2.934, 4.261], [9.421, 4.157, 2.707], [7.311, 7.724, 8.708], [8.598, 9.605, 4.582], [7.291, 5.545, 1.547], [8.336, 1.397, 9.125], [1.078, 5.07, 9.8], [9.633, 7.074, 4.154], [3.64, 1.87, 10.425], [2.87, 0.186, 3.646], [0.752, 4.328, 3.997], [0.601, 2.78, 1.955], [5.647, 0.548, 3.445], [9.191, 8.933, 10.047], [4.451, 9.241, 4.261], [4.855, 2.369, 1.735], [5.067, 6.991, 1.742], [2.848, 6.198, 0.425], [2.439, 9.267, 7.601], [7.281, 2.557, 2.719], [2.329, 0.81, 8.441], [3.072, 8.711, 1.513], [6.826, 10.126, 9.57], [4.496, 3.211, 6.67], [10.123, 2.961, 8.472], [5.714, 6.036, 10.354], [9.02, 2.695, 5.755], [7.426, 7.683, 3.188], [3.172, 4.893, 4.855], [0.149, 6.76, 7.686], [9.517, 2.446, 0.291], [0.543, 5.436, 1.498], [4.995, 6.527, 4.644], [0.98, 1.908, 10.444], [2.173, 10.629, 10.89], [6.974, 3.61, 7.257], [3.85, 8.895, 9.932], [6.954, 8.496, 6.136], [1.311, 4.605, 6.619], [6.05, 6.136, 7.229], [2.812, 6.828, 3.032]], "Si": [[3.579, 8.403, 8.396], [4.863, 1.401, 0.457], [8.838, 8.364, 3.544], [6.359, 6.627, 0.785], [6.292, 7.704, 7.43], [9.036, 2.802, 9.621], [3.404, 6.47, 4.526], [10.448, 10.512, 2.807], [1.376, 10.528, 7.805], [8.236, 4.038, 6.202], [2.286, 1.106, 10.004], [5.578, 2.963, 7.884], [0.022, 1.823, 0.804], [6.854, 0.787, 9.336], [8.346, 9.516, 6.191], [3.492, 7.115, 1.598], [3.475, 9.73, 0.32], [4.009, 2.31, 5.416], [1.791, 4.097, 5.208], [5.782, 2.119, 3.046], [0.116, 4.257, 2.5], [4.34, 10.828, 4.214], [7.626, 8.746, 9.965], [1.127, 6.108, 0.077]]}}, "structure_relaxed_by_dft": {"cubic_cell_side_angstrom": 10.895, "positions_angstrom": {"Mg": [[0.005, 9.465, 10.818], [9.625, 1.311, 7.11], [8.895, 2.44, 3.824], [7.983, 3.745, 1.151], [8.155, 5.73, 3.341], [2.417, 8.926, 3.746], [1.876, 6.527, 7.059], [10.852, 4.79, 8.123], [5.618, 4.957, 5.618], [1.172, 0.65, 4.626], [5.981, 8.133, 4.314], [9.846, 6.779, 6.131], [10.304, 8.289, 8.514], [3.946, 5.447, 9.666], [6.787, 5.173, 8.907]], "O": [[9.084, 5.134, 6.955], [10.144, 0.955, 3.631], [0.623, 0.287, 6.496], [0.662, 7.623, 10.784], [8.051, 4.016, 9.964], [8.186, 0.027, 6.815], [2.366, 2.516, 5.158], [4.975, 8.594, 7.612], [4.615, 10.732, 0.814], [2.453, 7.404, 5.396], [9.41, 8.541, 6.816], [5.8, 1.375, 8.215], [6.325, 1.525, 10.715], [0.708, 9.781, 3.61], [7.448, 4.679, 4.908], [7.04, 8.037, 0.394], [3.227, 6.815, 8.413], [9.477, 9.24, 2.286], [0.32, 10.033, 8.887], [4.312, 0.731, 5.639], [10.768, 0.237, 1.246], [5.102, 3.943, 9.013], [5.01, 2.926, 4.275], [9.401, 4.15, 2.7], [7.307, 7.717, 8.68], [8.583, 9.585, 4.551], [7.273, 5.515, 1.539], [8.319, 1.385, 9.112], [1.037, 5.052, 9.793], [9.618, 7.047, 4.15], [3.641, 1.88, 10.396], [2.857, 0.208, 3.614], [0.746, 4.338, 4.006], [0.619, 2.791, 1.959], [5.637, 0.541, 3.433], [9.183, 8.922, 10.031], [4.419, 9.211, 4.233], [4.828, 2.386, 1.748], [5.06, 6.981, 1.742], [2.842, 6.174, 0.423], [2.433, 9.258, 7.593], [7.271, 2.556, 2.714], [2.325, 0.833, 8.402], [3.06, 8.692, 1.504], [6.805, 10.103, 9.574], [4.464, 3.187, 6.675], [10.113, 2.936, 8.444], [5.708, 6.032, 10.323], [9.022, 2.695, 5.745], [7.415, 7.655, 3.167], [3.172, 4.877, 4.859], [0.14, 6.743, 7.681], [9.499, 2.435, 0.297], [0.54, 5.455, 1.512], [4.992, 6.516, 4.637], [0.982, 1.92, 10.419], [2.168, 10.613, 10.846], [6.954, 3.574, 7.239], [3.868, 8.884, 9.909], [6.945, 8.47, 6.105], [1.305, 4.584, 6.627], [6.044, 6.107, 7.209], [2.809, 6.81, 3.032]], "Si": [[3.577, 8.391, 8.379], [4.851, 1.416, 0.468], [8.829, 8.336, 3.522], [6.35, 6.609, 0.785], [6.286, 7.68, 7.402], [9.029, 2.787, 9.6], [3.4, 6.456, 4.527], [10.423, 10.488, 2.798], [1.372, 10.524, 7.777], [8.215, 4.023, 6.2], [2.285, 1.121, 9.969], [5.555, 2.94, 7.878], [0.036, 1.829, 0.81], [6.835, 0.784, 9.332], [8.325, 9.501, 6.162], [3.484, 7.099, 1.594], [3.47, 9.718, 0.316], [3.993, 2.289, 5.415], [1.786, 4.084, 5.211], [5.773, 2.118, 3.047], [0.118, 4.266, 2.504], [4.321, 10.801, 4.19], [7.617, 8.729, 9.949], [1.12, 6.105, 0.08]]}}, "run_times": ["melt and quench on the learned potential PET-MAD-S 1.6 (with VASP's single points, to correct its pressure), 6 runs (100 to 102 atoms): 2,893 to 5,932 s each on 4 vCPUs (AMD EPYC, Intel Xeon).", "r²SCAN+rVV10 relaxation in VASP, 6 runs (100 to 102 atoms): 327 to 558 s each on 16 vCPUs (AMD EPYC).", "r²SCAN response to a field in VASP, 4 runs (100 to 102 atoms): 674 to 1,552 s each on 16 vCPUs (AMD EPYC, Intel Xeon).", "r²SCAN response to a field in VASP (again, by damped steps, as the Born charges had missed their sum rule), 2 runs (100 to 102 atoms): 2,583 to 2,955 s each on 16 vCPUs (AMD EPYC).", "r²SCAN+rVV10 force constants in VASP, 4 runs (100 to 102 atoms): 456 to 730 s each on 16 vCPUs (AMD EPYC, Intel Xeon).", "r²SCAN+rVV10 elastic constants in VASP, 6 runs (100 to 102 atoms): 575 to 1,168 s each on 16 vCPUs (AMD EPYC, Intel Xeon).", "HSE06 levels in VASP, 4 runs (100 to 102 atoms): 77 to 214 s each on 16 vCPUs (AMD EPYC, Intel Xeon).", "r²SCAN optical spectrum in VASP, 4 runs (100 to 102 atoms): 287 to 624 s each on 16 vCPUs (AMD EPYC, Intel Xeon)."]}